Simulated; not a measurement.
{"series": "Ions by the loss of chd from M(acac)(chd), in the gas", "what_changes": "the central atom, M", "about": "These values are gathered from the members' own records, and the series may have further members that aren't given here. A pair of members is compared in the methods that have both. The methods disagree on it if two put it in opposite orders, each by more than any stated margin, and it's otherwise too close to tell if one is within that margin. Signs are counted likewise. A percentage is null where the mean size is within the margin. Agreement between methods doesn't show that they're right.", "quantities": [{"quantity": "the threshold at 0 K of dissociative ionisation, in eV", "methods_and_checks": ["A threshold is the least energy that an electron has to bring for the parts at rest, with no barrier or resonance calculated, and a negative one means that the step gives out energy. Single points in PySCF, in a triple-zeta basis with diffuse functions (quadruple zeta for CCSD(T)), on ωB97X-D3(BJ) structures, with a shared spin–orbit shift and, unless the value is vertical, zero-point energy. A member may never have been made. Each ion has the lowest form that any start reached. Other isomers weren't searched for, and may lie lower. The check that follows covers only the members that are marked as within it. On 16 measured thresholds of dissociative ionisation (of halomethanes, three hydrides and three carbonyls), ωB97M-V is off by a mean of 0.25 eV (2.1%), which passes the limit of 3% that was set beforehand, as do its trends."], "members": [{"member": "e⁻ + Rh(acac)(chd) → Rh(acac)⁺ + chd + 2 e⁻", "ωB97M-V": 9.93, "PBE0-D3(BJ)": 10.02, "r²SCAN-D4": 10.2, "B2GP-PLYP-D3(BJ)": 10.57}, {"member": "e⁻ + Ir(acac)(chd) → Ir(acac)⁺ + chd + 2 e⁻", "ωB97M-V": 10.96, "PBE0-D3(BJ)": 11.14, "r²SCAN-D4": 11.23, "B2GP-PLYP-D3(BJ)": 11.55}], "agreement": {"margin": 0.05, "all methods": {"on_each_member's_sign": {"agree": 2, "disagree": 0}, "on_each_pair's_order": {"agree": 1, "disagree": 0}}, "PBE0-D3(BJ) against ωB97M-V": {"on_each_member's_sign": {"agree": 2, "disagree": 0}, "on_each_pair's_order": {"agree": 1, "disagree": 0}, "mean_difference": 0.135, "mean_absolute_difference_as_percent_of_the_mean_size": 1.3, "mean_absolute_difference_in_changes_between_members_as_percent_of_their_mean_size": 8.7}, "r²SCAN-D4 against ωB97M-V": {"on_each_member's_sign": {"agree": 2, "disagree": 0}, "on_each_pair's_order": {"agree": 1, "disagree": 0}, "mean_difference": 0.27, "mean_absolute_difference_as_percent_of_the_mean_size": 2.6, "mean_absolute_difference_in_changes_between_members_as_percent_of_their_mean_size": 0.0}, "B2GP-PLYP-D3(BJ) against ωB97M-V": {"on_each_member's_sign": {"agree": 2, "disagree": 0}, "on_each_pair's_order": {"agree": 1, "disagree": 0}, "mean_difference": 0.615, "mean_absolute_difference_as_percent_of_the_mean_size": 5.9, "mean_absolute_difference_in_changes_between_members_as_percent_of_their_mean_size": 4.9}}}, {"quantity": "the threshold at 0 K of dissociative attachment, with the electron on what remains, in eV", "methods_and_checks": ["A threshold is the least energy that an electron has to bring for the parts at rest, with no barrier or resonance calculated, and a negative one means that the step gives out energy. Single points in PySCF, in a triple-zeta basis with diffuse functions (quadruple zeta for CCSD(T)), on ωB97X-D3(BJ) structures, with a shared spin–orbit shift and, unless the value is vertical, zero-point energy. A member may never have been made. Each ion has the lowest form that any start reached. Other isomers weren't searched for, and may lie lower. Thresholds of attachment aren't checked against measurements."], "members": [{"member": "e⁻ + Rh(acac)(chd) → Rh(acac)⁻ + chd", "note": "The methods disagree on the spin of Rh(acac)⁻: the quartet is lower in B2GP-PLYP-D3(BJ), by up to 0.12 eV. The relaxed Rh(acac)⁻ is taken as the doublet in every method. In ωB97M-V, Rh(acac)⁻ is a mixture of spins (⟨S²⟩ is 1.20, against 0.75 for a pure doublet), and no energy is corrected for that.", "ωB97M-V": 2.41, "PBE0-D3(BJ)": 2.56, "r²SCAN-D4": 2.73, "B2GP-PLYP-D3(BJ)": 3.17}, {"member": "e⁻ + Ir(acac)(chd) → Ir(acac)⁻ + chd", "note": "The doublet of Ir(acac)⁻ lies too close to its quartet to be sure of its spin.", "ωB97M-V": 3.49, "PBE0-D3(BJ)": 3.7, "r²SCAN-D4": 3.64, "B2GP-PLYP-D3(BJ)": 3.98}], "agreement": {"margin": 0.05, "all methods": {"on_each_member's_sign": {"agree": 2, "disagree": 0}, "on_each_pair's_order": {"agree": 1, "disagree": 0}}, "PBE0-D3(BJ) against ωB97M-V": {"on_each_member's_sign": {"agree": 2, "disagree": 0}, "on_each_pair's_order": {"agree": 1, "disagree": 0}, "mean_difference": 0.18, "mean_absolute_difference_as_percent_of_the_mean_size": 6.1, "mean_absolute_difference_in_changes_between_members_as_percent_of_their_mean_size": 5.6}, "r²SCAN-D4 against ωB97M-V": {"on_each_member's_sign": {"agree": 2, "disagree": 0}, "on_each_pair's_order": {"agree": 1, "disagree": 0}, "mean_difference": 0.235, "mean_absolute_difference_as_percent_of_the_mean_size": 8.0, "mean_absolute_difference_in_changes_between_members_as_percent_of_their_mean_size": 15.7}, "B2GP-PLYP-D3(BJ) against ωB97M-V": {"on_each_member's_sign": {"agree": 2, "disagree": 0}, "on_each_pair's_order": {"agree": 1, "disagree": 0}, "mean_difference": 0.625, "mean_absolute_difference_as_percent_of_the_mean_size": 21.2, "mean_absolute_difference_in_changes_between_members_as_percent_of_their_mean_size": 25.0}}}]}